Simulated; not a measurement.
{"formula": "Cd2BeO3", "space_group": "Cmc2_1", "property": "point defect", "of": {"defect": "C on O's site", "site": ["O", "8b", 0.1367, 0.1936, 0.5453]}, "method": {"name": "r²SCAN supercell at one k-point, searched from several starting structures in PBEsol, relaxed in VASP, given its energies by single points in our DFT code, corrected for its size, and set against HSE06's band edges", "program": "VASP 6.6.1 for the supercells' structures, with our DFT code for their energies, our DFT code for the band edges and the permittivity, and pydefect 0.10.1 for the correction", "known_error": "Twenty-four acceptors' levels were 0.26 eV from measured ones on average, and mostly too deep; formation energies were 0.5 eV off for Schottky and Frenkel pairs, nearly all in halides, and a like calculation of neutral oxygen vacancies was 0.8 eV off. All those tests but the oxygen vacancies' had VASP's energies for the supercells, and not our DFT code's. The cells weren't relaxed again in our DFT code, which would usually change the energies only slightly."}, "notes": ["The remaining notes are on the crystal's structure and ground state.", "The gap of an oxide of Zn, Cd, In or tetravalent Sn in r²SCAN is often half the real one."], "caution": "Some of these results are doubtful; see the notes after them.", "structure": {"cell": {"a": 10.066, "b": 5.78, "c": 4.972}, "sites": [["Cd", "8b", 0.1554, 0.186, 0], ["Be", "4a", 0, 0.3484, 0.4795], ["O", "4a", 0, 0.4127, 0.1562], ["O", "8b", 0.1367, 0.1936, 0.5453]], "relaxed_in": "r²SCAN", "starting_structure": "a calculated one from the Alexandria database"}, "values": {"host_band_gap_eV": 2.15, "stable_charges": [4, 3], "further_charges_may_be_stable": true, "transition_levels": [{"charges": "+4/+3", "above_valence_band_eV": null, "below_conduction_band_eV": null}], "formation_energy_with_fermi_level_at_valence_band_top_eV": {"+4": -3.08, "+3": null}, "formation_energy_with_fermi_level_in_mid_gap_eV": null, "growth_for_these_energies": {"favours_the_defect": "most", "chemical_potentials_from_elements_at_0_K_eV": {"C": 0.0, "O": -2.51}, "in_equilibrium_with": ["the phases into which the crystal would decompose, in its place", "elemental C", "elemental Cd", "solid CdO from the Materials Project"]}}, "ground_state": {"method": "r²SCAN", "program": "our DFT code", "energy_above_hull_meV_per_atom": 82, "magnetic_order": "none"}, "notes_on_the_results": {"notes": ["Charges from +4 to −2 were calculated, in a supercell of 72 atoms whose images lie 9.9 Å apart. There, at one mean-value k-point, away from Γ, VASP relaxed 27 defect structures with PBEsol, and then, with r²SCAN, the best at each charge that the defect held. A relaxation stops, often at its first step in the second functional, once it is predicted to gain under 4 meV more in the first or 8 meV in the second, and that gain is counted. One that runs out of steps may have up to 50 meV left. The size correction (after Kumagai and Oba) uses a static permittivity of 9.6 to 14.1 by axis. Of two sites it is on the one that is lowest at a charge of −2, by 1.44 eV in PBEsol. Its other charges were started only there, and on another site its levels may differ.", "Aligned by the mean electrostatic potential, HSE06's valence-band top lies 0.73 eV below r²SCAN's, and its conduction-band bottom 0.23 eV above r²SCAN's, whose gap is 1.19 eV with the supercell's settings. Unless it is said below, a deep level stays put while those edges move, so its depth changes by that edge's shift.", "The formation energies and levels are from single points in our DFT code with r²SCAN, at the same k-point, on the structures that VASP relaxed: the perfect cell's and the defect's at charges of +4, +3, +2, +1, 0, −1 and −2. The elements' energies are our DFT code's too, as the chemical potentials are. The structures, the spins, the orbitals that decide which states count and the band masses are VASP's. So are r²SCAN's own gap and band edges above.", "The level (+4/+3) isn't settled: at a charge of +3, no state was found that holds its electron, but with a calculated band mass of 0.26 free-electron masses that would be bound too tightly for a hydrogen-like model. It isn't known whether the defect can turn negative.", "At a charge of +4, it has 2 O at 1.27 to 1.31 Å and 1 Cd at 2.13 Å, where O had 1 Be at 1.67 Å and 3 Cd at 2.21 to 2.27 Å (of which 2 Cd are now 3.38 to 3.96 Å away and 1 Be is now 2.63 Å away), and lies 1.6 Å off the site, and one Cd atom has moved 1.4 Å off its site.", "At a charge of −2 it or the atoms near it can rearrange, but the best such structure that was found misses being stable by 0.78 eV where it comes nearest: it has 1 Be at 1.82 Å and 4 Cd at 2.19 to 2.32 Å, where O had 1 Be at 1.67 Å and 3 Cd at 2.21 to 2.27 Å.", "These energies put the crystal 82 meV per atom above its competing phases of other formulas, so it is taken as level with them, which narrows the chemical potentials' range or fixes them.", "These further numbers aren't settled. By r²SCAN's own states, at +4, +3, +2, +1, 0, −1 and −2, the metastable (+3/+2) lies 0.96 eV below the conduction-band bottom, the metastable (+2/+1) lies 0.20 eV below the conduction-band bottom, the metastable (+1/0) lies 0.16 eV below the conduction-band bottom, (+4/0) lies 0.10 eV below the conduction-band bottom and (+4/+3) lies 0.93 eV inside the conduction band.", "Whether a charge more negative than +3 is stable isn't known, since that turns on an energy that this method can't give.", "These numbers aren't settled, and are only for information. With the Fermi level at the valence-band top, the formation energy came out at −1.19 eV or less at a charge of +3, 0.71 eV or less at +2, 2.73 eV or less at +1, 4.85 eV or less at 0, 7.28 eV at −1 and 9.93 eV at −2. A bound isn't a run's energy, but that of the next charge with a weakly bound carrier added. In mid-gap the formation energy came out at 1.21 eV.", "O₂ is taken as no richer than at 1000 K and 1 bar, and all else is at 0 K. With the Fermi level less than 0.77 eV above the valence-band top its energy is below zero, so it would form until it had pushed the Fermi level back. No growth is in equilibrium with so unstable a crystal. Its own atoms' chemical potentials are on average 0.08 eV higher than those that are used, and one element's may be many times that, which would shift the formation energies, but not the levels.", "The size correction reaches 2.3 eV, so the energy at a charge of +4 is less sure. No charge more positive than +4 was calculated, though it may reach one, so a level may be missing, and the formation energy too high. Only the nearest neighbours are listed, so longer bonds may be left out."]}, "run_times": {"this_property": ["Our DFT code, r²SCAN single point (12 atoms, 72 k-points): 12 s on 4 vCPUs (Intel Xeon Platinum 8259CL).", "Our DFT code, HSE06 single point with band energies (12 atoms, 150 k-points, bands at 3 k-points): 47 s on 16 vCPUs (AMD EPYC).", "Our DFT code, r²SCAN single point with band energies (12 atoms, 150 k-points, bands at 4 k-points): 7 s on 4 vCPUs (AMD EPYC 9R45).", "Our DFT code, r²SCAN DFPT Γ-point phonons, permittivity and Born charges with their ground state (12 atoms, 160 k-points, further k-points of its own for the field's response): 1.7 min on 16 vCPUs (AMD EPYC).", "pydefect, finite-size charge corrections, 29 runs: 2 to 4 s each on 4 vCPUs, summing to 67 s.", "Our DFT code, r²SCAN single point, 8 runs (72 atoms, 1 k-point): from 44 s (charged cell) to 1.9 min (spin-polarised) on 4 vCPUs (Intel Xeon), summing to 11 min.", "Its runs, timed or not, include those on the perfect crystal, and any on an element, but not those behind its hull of competing phases."]}}